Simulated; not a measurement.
{"formula": "Y6PdTe2", "space_group": "Pnma", "property": "Bader charges", "method": {"name": "r²SCAN+rVV10, with Bader's analysis of the density", "program": "our DFT code", "known_error": "In our tests on over 100 crystals, our DFT code's and VASP's mean charges of an element differed by 0.01 e in the median, and by about 0.3 e at most, in perchlorates, where our DFT code's match a calculation with all the electrons."}, "notes": ["Sites are numbered by element in the order of the structure's list, and are given only where an element's atoms differ by 0.05 e or more.", "A Bader charge is not an oxidation state: in a salt it's usually smaller, and in an alloy it also counts how the atoms share the space.", "Our own script averages the atoms' charges, and gives any maximum of the density on a bond between two like atoms of a non-metal or metalloid to those atoms.", "Electrons between the atoms, as in an electride, count as an atom's unless the density has a maximum there.", "The values leave out spin–orbit coupling."], "caution": "The crystal's structure or ground state is in some doubt; see the notes after the results.", "values": {"mean_charges_e": {"Y": 1.01, "Pd": -2.73, "Te": -1.66}, "charges_of_unlike_sites_e": {"Y1": 0.41, "Y2": 0.88, "Y3": 1.18, "Y4": 1.2, "Y5": 0.86, "Y6": 1.52, "Te1": -1.63, "Te2": -1.68}, "mean_basin_volumes_Å3": {"Y": 22.8, "Pd": 37.8, "Te": 39.4}}, "structure": {"cell": {"a": 21.833, "b": 4.017, "c": 11.56}, "sites": [["Y", "4c", 0.0043, 0.25, 0.115], ["Y", "4c", 0.1099, 0.25, 0.7976], ["Y", "4c", 0.1584, 0.25, 0.5229], ["Y", "4c", 0.2637, 0.25, 0.2365], ["Y", "4c", 0.3586, 0.25, 0.5578], ["Y", "4c", 0.4742, 0.25, 0.8806], ["Pd", "4c", 0.4246, 0.25, 0.126], ["Te", "4c", 0.1239, 0.25, 0.2627], ["Te", "4c", 0.236, 0.25, 0.9516]], "relaxed_in": "r²SCAN+rVV10", "starting_structure": "a calculated one from the Materials Project"}, "ground_state": {"method": "r²SCAN+rVV10", "program": "our DFT code", "energy_above_hull_meV_per_atom": 2, "magnetic_order": "ferromagnetic", "kind_of_order_is_decided_in_this_method": false}, "notes_on_the_results": {"notes": ["The remaining notes are on the crystal's structure and ground state.", "The magnetic order is undecided, since a rougher run with opposed spins, which are slight within the atomic spheres, ended near or below parallel spins and wasn't followed up. DFT often gives a metal weak moments that the real one lacks, so this one's may not be real."]}, "run_times": {"this_property": ["Our DFT code, r²SCAN+rVV10 single point with Bader charges (36 atoms, 96 k-points, spin-polarised): 7.3 min on 16 vCPUs (AMD EPYC)."]}}